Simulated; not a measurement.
{"material": "Pt(001) on Mg-ended KMgF₃(001) (cubic perovskite structure)", "family": "metal films on oxides and halides", "design": {"metal": "Pt(001)", "substrate": "KMgF3(001):Mg"}, "interface": "Pt(001) on Mg-ended KMgF₃(001) (cubic perovskite structure)", "metal_structure": "fcc", "model": "A clean film on a clean face, at 0 K. It is strained to a common cell with at least six of its atoms to a layer, and never to a smaller one or a multiple of that, even where the two lattices match, so it usually meets the face at many different sites. The work of adhesion is the work to part them, or twice the metal's surface energy if that is less. The contact angle follows from it by the Young–Dupré equation.", "method": "r²SCAN+rVV10 with PAW at 450 eV, in the DFT code. The learned potential PET-MAD searched for the face's reconstruction and the film's placing, and DFT relaxed the lowest that it found, with the ceramic's lower half held and the film's outer layers rigid. There is no dipole correction. Each material's crystal and surface energy, and an insulator's band edges, were calculated once beforehand, and aren't among this design's timed runs.", "check_against_measurements": {"summary": "The work of adhesion was compared with published wetting, mostly read at second hand (Harding 1970, Ogino 1973, Li 1992, Gladkikh 2015, and others). Nearly all is of liquid drops, whose works were divided by 0.78, the median ratio of the liquids' measured tensions to the calculated surface energies. On 46 pairs, changes were 0.73 J/m² off, against 0.84 for predicting none, but changes of substrate alone were no better than predicting none, and Fe, Co and Ni on silica came out about 1 J/m² too low. So the least change is supported only for a change of metal. A single contact angle, fitted to all pairs, does better, at 0.60. Pairs that reacted in the laboratory were left out, though some are allowed here, such as Ti on MgO. The angle was not scored, and the height and the barrier are unchecked. Three pairs that were found later, on Y₂O₃ and BaTiO₃, were missed by 0.4 to 0.6 J/m², and leave those figures nearly as they are. Only 16 of the listed crystals were compared, so the rest are unchecked, as are films of Sb, Bi and compounds.", "properties": {"work of adhesion": {"bar": "missed, with an error in a change of 0.73 J/m² where at most 0.45 was allowed, and 73% of signs right where 80% were needed", "least_change_taken_as_resolved": "0.8 J/m²"}}, "failed": {"a work of adhesion's change between two substrates": "an error in a change of 0.68 J/m², against a bar of 0.45 and 0.60 for predicting no change"}}, "warnings": ["This face's ending names its highest atoms, or an ionic crystal's highest cation, which needn't make up its whole outer plane."], "work_of_adhesion_J_per_m2": 0.6, "work_to_part_J_per_m2": 0.6, "work_to_part_before_sides_relax_J_per_m2": 0.64, "work_to_part_by_PET_MAD_J_per_m2": 0.21, "given_back_as_sides_relax_J_per_m2": {"film": 0.01, "ceramic": 0.03}, "contact_angle_degrees": 140, "metal_surface_energy_J_per_m2": 2.5, "ceramic_surface_energy_mean_of_both_faces_J_per_m2": 0.71, "first_layer_above_highest_ceramic_atom_angstrom": 2.59, "first_layer_to_nearest_ceramic_atom": {"Pt–K": {"least_angstrom": 4.79, "mean_angstrom": 5.0, "film_atoms": 10, "film_atoms_near_the_least": 7, "near_means_within_angstrom": 0.35}, "Pt–F": {"least_angstrom": 2.52, "mean_angstrom": 2.96, "film_atoms": 10, "film_atoms_near_the_least": 2, "near_means_within_angstrom": 0.35}, "Pt–Mg": {"least_angstrom": 2.95, "mean_angstrom": 3.23, "film_atoms": 10, "film_atoms_near_the_least": 4, "near_means_within_angstrom": 0.35}}, "in_the_top_angstrom_of_a_cell_of_the_bare_face": "2 F and 1 Mg", "area_angstrom2": 78.5, "film_principal_strains": [0.0093, 0.0093], "angle_as_laid_between_film_shortest_in_plane_bond_and_face_shortest_repeat_degrees": 8.1, "k_mesh": [3, 3, 1], "electron_barrier_with_HSE06_edges_eV": 5.63, "ceramic_HSE06_gap_on_its_mesh_eV": 9.72, "barrier_range_over_the_middle_atoms_eV": 0.12, "barrier_definition": "The bulk's HSE06 conduction edge, lined up on the electrostatic potential at the slab's middle atoms, less the slab's r²SCAN+rVV10 Fermi level. The range is the span of those atoms' line-ups. That span is between single sites of a thin, relaxed slab, and isn't the mean's error. In 173 test designs the innermost atoms alone moved the mean by at most about 0.25 eV.", "bulk_HSE06_and_r2SCAN_edges_seconds_on_16_CPUs": 21, "crystals": ["KMgF₃ is indexed in Pm-3m, with a = 3.962 Å, as DFT relaxed it. It started from the Crystallography Open Database's entry 9006966, which PET-MAD relaxed first."], "structure_relaxed_by_PET_MAD": {"cell_angstrom": [[3.962, 7.924, 0.0], [-7.924, 3.962, 0.0], [0.0, 0.0, 29.547]], "elements": ["K", "K", "K", "K", "K", "F", "F", "F", "F", "F", "Mg", "Mg", "Mg", "Mg", "Mg", "F", "F", "F", "F", "F", "F", "F", "F", "F", "F", "K", "K", "K", "K", "K", "F", "F", "F", "F", "F", "Mg", "Mg", "Mg", "Mg", "Mg", "F", "F", "F", "F", "F", "F", "F", "F", "F", "F", "K", "K", "K", "K", "K", "F", "F", "F", "F", "F", "Mg", "Mg", "Mg", "Mg", "Mg", "F", "F", "F", "F", "F", "F", "F", "F", "F", "F", "Pt", "Pt", "Pt", "Pt", "Pt", "Pt", "Pt", "Pt", "Pt", "Pt", "Pt", "Pt", "Pt", "Pt", "Pt", "Pt", "Pt", "Pt", "Pt", "Pt", "Pt", "Pt", "Pt", "Pt", "Pt", "Pt", "Pt", "Pt", "Pt", "Pt", "Pt", "Pt", "Pt", "Pt", "Pt", "Pt", "Pt", "Pt", "Pt", "Pt"], "positions_angstrom": [[-3.962, 3.962, 5.567], [-3.962, 7.924, 5.567], [-7.924, 3.962, 5.567], [0.0, 3.962, 5.567], [0.0, 7.924, 5.567], [-1.981, 5.943, 5.5], [-1.981, 9.905, 5.5], [-5.943, 5.943, 5.5], [1.981, 5.943, 5.5], [-1.981, 1.981, 5.5], [-1.981, 5.943, 7.466], [-1.981, 9.906, 7.466], [-5.943, 5.943, 7.466], [1.981, 5.943, 7.466], [-1.981, 1.981, 7.466], [-3.962, 5.943, 7.494], [-3.962, 9.905, 7.494], [0.0, 1.981, 7.494], [0.0, 5.943, 7.494], [-3.962, 1.981, 7.494], [-1.981, 3.962, 7.494], [-1.981, 7.924, 7.494], [-5.943, 3.962, 7.494], [1.981, 3.962, 7.494], [1.981, 7.924, 7.494], [-3.962, 3.962, 9.465], [-3.962, 7.924, 9.465], [0.0, 0.0, 9.465], [0.0, 3.962, 9.465], [0.0, 7.924, 9.465], [-1.981, 5.943, 9.465], [-1.981, 9.905, 9.465], [-5.943, 5.943, 9.465], [1.981, 5.943, 9.465], [-1.981, 1.981, 9.465], [-1.982, 5.944, 11.455], [-1.98, 9.907, 11.454], [-5.938, 5.943, 11.456], [1.983, 5.948, 11.455], [-1.98, 1.98, 11.455], [-3.961, 5.944, 11.44], [-3.96, 9.905, 11.452], [0.004, 1.982, 11.461], [-0.001, 5.944, 11.459], [-3.962, 1.982, 11.452], [-1.98, 3.96, 11.459], [-1.98, 7.926, 11.456], [-5.944, 3.962, 11.451], [1.981, 3.965, 11.464], [1.982, 7.926, 11.442], [-3.961, 3.957, 13.48], [-3.956, 7.928, 13.48], [-7.915, 3.962, 13.481], [0.004, 3.962, 13.473], [-0.001, 7.928, 13.479], [-2.016, 5.952, 13.441], [-1.979, 9.916, 13.444], [-5.902, 5.923, 13.444], [1.997, 5.985, 13.441], [-1.994, 1.95, 13.442], [-1.958, 5.947, 15.402], [-1.977, 9.903, 15.411], [-5.958, 5.945, 15.405], [1.988, 5.928, 15.399], [-1.978, 2.001, 15.403], [-3.958, 5.944, 15.566], [-3.957, 9.9, 15.441], [-0.006, 1.978, 15.384], [0.014, 5.951, 15.386], [-3.958, 1.985, 15.442], [-1.985, 3.973, 15.394], [-1.976, 7.925, 15.427], [-5.948, 3.962, 15.463], [1.988, 3.954, 15.378], [1.988, 7.928, 15.562], [2.814, 13.61, 18.268], [2.422, 10.835, 18.258], [2.021, 8.07, 18.162], [5.59, 13.218, 18.277], [0.046, 14.014, 18.162], [-0.348, 11.217, 18.229], [-0.77, 8.458, 18.228], [5.198, 10.438, 18.27], [-3.111, 11.638, 18.224], [0.436, 16.805, 18.221], [4.408, 14.811, 20.139], [4.001, 12.023, 20.168], [3.595, 9.237, 20.132], [3.216, 6.49, 20.128], [1.611, 15.198, 20.124], [1.218, 12.428, 20.134], [0.832, 9.633, 20.126], [-1.133, 15.578, 20.136], [-1.531, 12.813, 20.129], [-1.94, 10.044, 20.142], [2.816, 13.606, 22.084], [2.42, 10.832, 22.084], [2.024, 8.058, 22.084], [5.59, 13.209, 22.084], [0.043, 14.002, 22.084], [-0.353, 11.228, 22.084], [-0.75, 8.455, 22.084], [5.194, 10.436, 22.084], [-3.127, 11.624, 22.084], [0.439, 16.775, 22.084], [4.401, 14.794, 24.047], [4.005, 12.021, 24.047], [3.609, 9.247, 24.047], [3.213, 6.474, 24.047], [1.628, 15.19, 24.047], [1.232, 12.417, 24.047], [0.835, 9.643, 24.047], [-1.146, 15.587, 24.047], [-1.542, 12.813, 24.047], [-1.938, 10.04, 24.047]]}, "structure_relaxed_by_DFT": {"cell_angstrom": [[3.962, 7.924, 0.0], [-7.924, 3.962, 0.0], [0.0, 0.0, 29.547]], "elements": ["K", "K", "K", "K", "K", "F", "F", "F", "F", "F", "Mg", "Mg", "Mg", "Mg", "Mg", "F", "F", "F", "F", "F", "F", "F", "F", "F", "F", "K", "K", "K", "K", "K", "F", "F", "F", "F", "F", "Mg", "Mg", "Mg", "Mg", "Mg", "F", "F", "F", "F", "F", "F", "F", "F", "F", "F", "K", "K", "K", "K", "K", "F", "F", "F", "F", "F", "Mg", "Mg", "Mg", "Mg", "Mg", "F", "F", "F", "F", "F", "F", "F", "F", "F", "F", "Pt", "Pt", "Pt", "Pt", "Pt", "Pt", "Pt", "Pt", "Pt", "Pt", "Pt", "Pt", "Pt", "Pt", "Pt", "Pt", "Pt", "Pt", "Pt", "Pt", "Pt", "Pt", "Pt", "Pt", "Pt", "Pt", "Pt", "Pt", "Pt", "Pt", "Pt", "Pt", "Pt", "Pt", "Pt", "Pt", "Pt", "Pt", "Pt", "Pt"], "positions_angstrom": [[-3.962, 3.962, 5.567], [-3.962, 7.924, 5.567], [-7.924, 3.962, 5.567], [0.0, 3.962, 5.567], [0.0, 7.924, 5.567], [-1.981, 5.943, 5.5], [-1.981, 9.905, 5.5], [-5.943, 5.943, 5.5], [1.981, 5.943, 5.5], [-1.981, 1.981, 5.5], [-1.981, 5.943, 7.466], [-1.981, 9.906, 7.466], [-5.943, 5.943, 7.466], [1.981, 5.943, 7.466], [-1.981, 1.981, 7.466], [-3.962, 5.943, 7.494], [-3.962, 9.905, 7.494], [0.0, 1.981, 7.494], [0.0, 5.943, 7.494], [-3.962, 1.981, 7.494], [-1.981, 3.962, 7.494], [-1.981, 7.924, 7.494], [-5.943, 3.962, 7.494], [1.981, 3.962, 7.494], [1.981, 7.924, 7.494], [-3.962, 3.962, 9.465], [-3.962, 7.924, 9.465], [0.0, 0.0, 9.465], [0.0, 3.962, 9.465], [0.0, 7.924, 9.465], [-1.981, 5.943, 9.465], [-1.981, 9.905, 9.465], [-5.943, 5.943, 9.465], [1.981, 5.943, 9.465], [-1.981, 1.981, 9.465], [-1.986, 5.945, 11.445], [-1.981, 9.907, 11.439], [-5.938, 5.944, 11.445], [1.982, 5.95, 11.446], [-1.981, 1.978, 11.444], [-3.962, 5.945, 11.443], [-3.961, 9.904, 11.459], [0.004, 1.984, 11.48], [-0.003, 5.943, 11.479], [-3.962, 1.985, 11.459], [-1.979, 3.96, 11.477], [-1.978, 7.926, 11.462], [-5.945, 3.963, 11.457], [1.98, 3.967, 11.481], [1.982, 7.926, 11.443], [-3.961, 3.955, 13.456], [-3.962, 7.936, 13.458], [-7.915, 3.966, 13.458], [0.001, 3.966, 13.462], [-0.008, 7.927, 13.457], [-2.037, 5.96, 13.439], [-1.981, 9.917, 13.431], [-5.885, 5.917, 13.441], [2.004, 6.004, 13.441], [-2.002, 1.931, 13.439], [-1.958, 5.952, 15.39], [-1.979, 9.907, 15.383], [-5.965, 5.946, 15.393], [1.985, 5.926, 15.393], [-1.983, 2.007, 15.389], [-3.961, 5.954, 15.598], [-3.955, 9.903, 15.444], [-0.009, 1.977, 15.371], [0.01, 5.957, 15.374], [-3.965, 1.988, 15.44], [-1.99, 3.975, 15.382], [-1.976, 7.932, 15.425], [-5.947, 3.961, 15.458], [1.989, 3.956, 15.366], [1.986, 7.932, 15.594], [2.806, 13.6, 18.234], [2.416, 10.821, 18.221], [2.015, 8.054, 18.118], [5.585, 13.21, 18.246], [0.04, 14.0, 18.116], [-0.348, 11.2, 18.182], [-0.782, 8.442, 18.181], [5.196, 10.431, 18.232], [-3.111, 11.634, 18.177], [0.424, 16.797, 18.177], [4.402, 14.808, 20.083], [3.997, 12.013, 20.103], [3.594, 9.226, 20.077], [3.212, 6.485, 20.077], [1.606, 15.188, 20.074], [1.21, 12.418, 20.079], [0.83, 9.624, 20.074], [-1.132, 15.572, 20.081], [-1.533, 12.806, 20.076], [-1.944, 10.035, 20.082], [2.811, 13.599, 21.982], [2.414, 10.826, 21.982], [2.018, 8.052, 21.982], [5.584, 13.203, 21.982], [0.037, 13.996, 21.982], [-0.359, 11.222, 21.982], [-0.755, 8.449, 21.982], [5.188, 10.43, 21.982], [-3.132, 11.618, 21.982], [0.433, 16.769, 21.982], [4.396, 14.788, 23.944], [3.999, 12.015, 23.944], [3.603, 9.241, 23.944], [3.207, 6.468, 23.944], [1.622, 15.184, 23.944], [1.226, 12.411, 23.944], [0.83, 9.637, 23.944], [-1.151, 15.58, 23.944], [-1.548, 12.807, 23.944], [-1.944, 10.034, 23.944]]}, "run_times": ["search of a film's placings with PET-MAD (115 atoms): 56 s on 16 vCPUs (AMD EPYC).", "r²SCAN+rVV10 relaxation of a slab, 5 runs (40 to 115 atoms): 64 to 336 s each on 16 vCPUs (AMD EPYC, Intel Xeon).", "r²SCAN+rVV10 levels of a slab (115 atoms): 93 s on 16 vCPUs (Intel Xeon)."]}